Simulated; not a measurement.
{"material": "amorphous Si₀.₆Hf₀.₄O₂ on Ga₂AsP", "family": "amorphous insulators on silicon, germanium and other cubic channels", "design": {"channel": "Ga2AsP", "host": "Si", "guest": "Hf", "share": 0.4, "nitrogen": 0}, "what": "one periodic stack of amorphous Si₀.₆Hf₀.₄O₂ and Ga₂AsP(001), with two interfaces", "formula": "Ga48Hf18As20O102P20Si27", "method": "A stack is periodic, with two abrupt interfaces on Ga₂AsP(001), and has no native oxide, interlayer, hydrogen or fixed charge. Both of the channel's faces end in Ga. The insulator has just enough extra anions to take the electrons of the faces' cut bonds. The channel is an unstrained, ordered cell of eight atoms, and not a random alloy. The insulator was melted and quenched between the faces by the learned potential PET-MAD, with every mass set to 25 u, under restraints that keep the channel whole, its back bonds free of anions, the anions apart and the film unpolarised. Then r²SCAN relaxed it for up to about eight steps at one k-point, with the channel's inner planes held, and lined up the two sides by the potentials at their atoms. The insulator's edges are medians over 6 cells of the glass alone, which PET-MAD quenched and r²SCAN relaxed. They are from PBE0 with 1/ε∞ of exact exchange, in one snapshot of PET-MAD's zero-point and 300 K vibrations. The channel's edges are HSE06's at r²SCAN's lattice, with the valence edge raised as spin–orbit coupling raises r²SCAN's. The code is our DFT code, but for the channel's lattice and spin–orbit shift and the glass's ε∞, which are VASP's.", "check_against_measurements": {"summary": "This method failed its check, against internal photoemission from one group on 12 channels and photoemission from seven groups on silicon. Between channels, a change in the insulator's conduction edge over the channel's valence edge was 0.68 eV off (root mean square), where 0.5 was allowed and predicting no change gives 0.70. A change of insulator was 0.69 eV off for electrons, against 0.64, and 0.87 for holes, against 0.92. Without silica, both were about twice as far off as predicting no change. Against internal photoemission, the conduction edges of insulators other than silica lay 0.5 eV too low on silicon, on average, and 0.5 eV too high on germanium. Barriers for holes were 0.7 eV too high on average, and Al₂O₃'s and HfO₂'s on silicon 0.9 to 2.3 eV too high. Nine of the alloy channels weren't compared, SiGe among them. The channel's gap, which the barrier for electrons subtracts, is unchecked, as are the density, the permittivity and the bonds.", "properties": {}}, "caveats": ["The potential feels no long-range field, and it sets where the ions near the interface end up, and so the interface's dipole. Melting eight pairs again in r²SCAN moved their mean barriers by up to 0.7 eV, and the standard errors leave that out.", "A stack has a gap if r²SCAN gives it over 0.3 eV at its one k-point. The others are averaged in, and the mean is unsound if they are the majority.", "By our own rule, a cell is partly crystallised if its cations' strongest Bragg peak is over half a perfect crystal's. Glassy ones have 0.15 to 0.4 of it, and some lie between.", "The hybrid's gaps of these glasses can miss those of real films by about 2 eV either way. Silica's is 9.9 eV against a measured 8.9 (Afanas'ev and Stesmans, 2000)."], "this_stack": {"electron_barrier_ev": 2.309, "hole_barrier_ev": 3.857, "r2scan_gap_at_one_k_point_ev": 2.039}, "mean_of_all_stacks": {"electron_barrier_ev": 2.679, "hole_barrier_ev": 3.487, "percent_with_a_gap": 100.0}, "partly_crystallised": false, "strongest_bragg_peak_of_the_cations": 0.157, "mean_atom_of_the_channel_faces": {"bonds_to_insulator_anions": 1.875, "bonds_to_insulator_cations": 0.062, "bonds_along_the_face": 0.0, "share_with_under_four_bonds": 0.125}, "largest_force_left_ev_angstrom": 0.216, "quench_ps": 13.8, "structure_from_learned_potential": {"lattice_angstrom": [[11.115, 0.0, 0.0], [0.0, 11.115, 0.0], [0.0, 0.0, 32.485]], "sites_fractional": [["Ga", 0.9838, 0.9852, 0.4175], ["Ga", 0.281, 0.2761, 0.4255], ["Ga", 0.9759, 0.4767, 0.4143], ["Ga", 0.2612, 0.7889, 0.4303], ["Ga", 0.4931, 0.0028, 0.427], ["Ga", 0.7661, 0.2816, 0.4408], ["Ga", 0.4878, 0.4795, 0.4268], ["Ga", 0.7743, 0.8033, 0.4301], ["P", 0.1344, 0.3778, 0.3838], ["As", 0.386, 0.1355, 0.3812], ["P", 0.1316, 0.8823, 0.3824], ["As", 0.3776, 0.6383, 0.3893], ["P", 0.6289, 0.369, 0.3874], ["As", 0.8692, 0.1427, 0.3888], ["P", 0.6236, 0.8803, 0.3862], ["As", 0.8713, 0.6436, 0.3868], ["Ga", 0.0063, 0.2514, 0.3425], ["Ga", 0.2528, 0.0091, 0.3412], ["Ga", 0.0072, 0.751, 0.3415], ["Ga", 0.2512, 0.5115, 0.3434], ["Ga", 0.5159, 0.2551, 0.3408], ["Ga", 0.7466, 0.0075, 0.3437], ["Ga", 0.5069, 0.7501, 0.343], ["Ga", 0.7443, 0.5022, 0.3448], ["P", 0.125, 0.125, 0.2994], ["As", 0.375, 0.375, 0.2994], ["P", 0.125, 0.625, 0.2994], ["As", 0.375, 0.875, 0.2994], ["P", 0.625, 0.125, 0.2994], ["As", 0.875, 0.375, 0.2994], ["P", 0.625, 0.625, 0.2994], ["As", 0.875, 0.875, 0.2994], ["Ga", 0.0044, 0.0, 0.2566], ["Ga", 0.2456, 0.25, 0.2566], ["Ga", 0.0044, 0.5, 0.2566], ["Ga", 0.2456, 0.75, 0.2566], ["Ga", 0.5044, 0.0, 0.2566], ["Ga", 0.7456, 0.25, 0.2566], ["Ga", 0.5044, 0.5, 0.2566], ["Ga", 0.7456, 0.75, 0.2566], ["P", 0.125, 0.375, 0.2139], ["As", 0.375, 0.125, 0.2139], ["P", 0.125, 0.875, 0.2139], ["As", 0.375, 0.625, 0.2139], ["P", 0.625, 0.375, 0.2139], ["As", 0.875, 0.125, 0.2139], ["P", 0.625, 0.875, 0.2139], ["As", 0.875, 0.625, 0.2139], ["Ga", 0.0044, 0.25, 0.1711], ["Ga", 0.2456, 0.0, 0.1711], ["Ga", 0.0044, 0.75, 0.1711], ["Ga", 0.2456, 0.5, 0.1711], ["Ga", 0.5044, 0.25, 0.1711], ["Ga", 0.7456, 0.0, 0.1711], ["Ga", 0.5044, 0.75, 0.1711], ["Ga", 0.7456, 0.5, 0.1711], ["P", 0.125, 0.125, 0.1283], ["As", 0.375, 0.375, 0.1283], ["P", 0.125, 0.625, 0.1283], ["As", 0.375, 0.875, 0.1283], ["P", 0.625, 0.125, 0.1283], ["As", 0.875, 0.375, 0.1283], ["P", 0.625, 0.625, 0.1283], ["As", 0.875, 0.875, 0.1283], ["Ga", 0.008, 0.9957, 0.0844], ["Ga", 0.2492, 0.2469, 0.0833], ["Ga", 0.0078, 0.4962, 0.0831], ["Ga", 0.2458, 0.7449, 0.0869], ["Ga", 0.5034, 0.9999, 0.0857], ["Ga", 0.7569, 0.2421, 0.0868], ["Ga", 0.5055, 0.4992, 0.0848], ["Ga", 0.7474, 0.7486, 0.0843], ["P", 0.1358, 0.375, 0.038], ["As", 0.3689, 0.1101, 0.0414], ["P", 0.128, 0.8652, 0.0426], ["As", 0.3703, 0.6237, 0.0441], ["P", 0.637, 0.3675, 0.0473], ["As", 0.8907, 0.1272, 0.039], ["P", 0.6244, 0.8761, 0.0419], ["As", 0.8697, 0.6167, 0.04], ["Ga", 0.0089, 0.2669, 0.9927], ["Ga", 0.2606, 0.9614, 0.9953], ["Ga", 0.0211, 0.7256, 0.0027], ["Ga", 0.2542, 0.51, 0.9934], ["Ga", 0.5142, 0.2395, 0.0098], ["Ga", 0.7303, 0.0218, 0.0048], ["Ga", 0.4742, 0.7701, 0.0025], ["Ga", 0.762, 0.4622, 0.9993], ["O", 0.4491, 0.5269, 0.7642], ["O", 0.303, 0.5742, 0.8344], ["O", 0.9803, 0.9291, 0.5565], ["Si", 0.2674, 0.1425, 0.5605], ["O", 0.9203, 0.5039, 0.7695], ["Hf", 0.0891, 0.4045, 0.5531], ["O", 0.149, 0.7422, 0.7412], ["Si", 0.1252, 0.9258, 0.5458], ["O", 0.077, 0.0871, 0.6945], ["O", 0.9998, 0.4592, 0.6884], ["Si", 0.6252, 0.5855, 0.6784], ["O", 0.9534, 0.3549, 0.5211], ["Si", 0.2798, 0.4607, 0.6611], ["O", 0.7657, 0.3742, 0.568], ["O", 0.0975, 0.1357, 0.8604], ["O", 0.8772, 0.3975, 0.4457], ["O", 0.2059, 0.7879, 0.8203], ["Hf", 0.6188, 0.039, 0.5282], ["O", 0.2963, 0.478, 0.9403], ["O", 0.986, 0.5263, 0.9084], ["O", 0.0564, 0.7825, 0.6514], ["O", 0.9813, 0.7505, 0.945], ["O", 0.7004, 0.4965, 0.9483], ["O", 0.7231, 0.8141, 0.8687], ["Si", 0.6807, 0.1191, 0.9295], ["Si", 0.5921, 0.7459, 0.8615], ["Hf", 0.3214, 0.4308, 0.7985], ["Hf", 0.8368, 0.8485, 0.9176], ["Si", 0.4511, 0.5916, 0.6111], ["Hf", 0.2009, 0.7597, 0.682], ["O", 0.7385, 0.7322, 0.9483], ["O", 0.9592, 0.2487, 0.6537], ["Si", 0.0336, 0.3723, 0.6512], ["Si", 0.8318, 0.2866, 0.5352], ["O", 0.0744, 0.594, 0.8245], ["O", 0.1427, 0.9711, 0.4982], ["O", 0.1695, 0.7886, 0.5478], ["Si", 0.9516, 0.1098, 0.6695], ["Hf", 0.9075, 0.3548, 0.9123], ["O", 0.7409, 0.5947, 0.646], ["O", 0.5787, 0.0547, 0.4704], ["O", 0.7743, 0.0069, 0.9444], ["O", 0.5811, 0.0633, 0.8992], ["O", 0.3338, 0.2143, 0.77], ["O", 0.5349, 0.2657, 0.6417], ["O", 0.4307, 0.3578, 0.9858], ["O", 0.6922, 0.5183, 0.7827], ["O", 0.5547, 0.5147, 0.5886], ["O", 0.3504, 0.0834, 0.7043], ["O", 0.8874, 0.9039, 0.4511], ["Hf", 0.1851, 0.1253, 0.7434], ["Si", 0.6658, 0.0969, 0.814], ["O", 0.6619, 0.7413, 0.5729], ["Hf", 0.7244, 0.954, 0.7172], ["Si", 0.2596, 0.0419, 0.4795], ["Hf", 0.8337, 0.7719, 0.5393], ["O", 0.3458, 0.0364, 0.8808], ["O", 0.7145, 0.7688, 0.4827], ["O", 0.2981, 0.2423, 0.9318], ["O", 0.5788, 0.151, 0.5721], ["Hf", 0.7888, 0.6534, 0.7573], ["O", 0.5903, 0.6338, 0.8936], ["Si", 0.6392, 0.6274, 0.9411], ["Si", 0.4239, 0.9802, 0.678], ["O", 0.2183, 0.5805, 0.6827], ["Hf", 0.4741, 0.1187, 0.7517], ["O", 0.081, 0.2069, 0.7834], ["O", 0.1854, 0.7081, 0.4699], ["O", 0.8392, 0.0795, 0.6993], ["O", 0.9167, 0.6698, 0.7124], ["O", 0.1238, 0.6126, 0.9736], ["Si", 0.1453, 0.8463, 0.7798], ["Si", 0.8883, 0.0313, 0.5773], ["O", 0.5001, 0.6283, 0.6567], ["O", 0.4242, 0.7168, 0.5869], ["O", 0.2204, 0.3285, 0.8363], ["O", 0.5142, 0.9066, 0.5439], ["O", 0.7701, 0.8432, 0.7624], ["O", 0.496, 0.3478, 0.9085], ["Si", 0.1202, 0.689, 0.5134], ["O", 0.4869, 0.0304, 0.6366], ["Si", 0.4784, 0.9974, 0.8696], ["Hf", 0.8653, 0.8688, 0.8213], ["O", 0.7488, 0.2351, 0.4969], ["O", 0.1841, 0.2566, 0.5514], ["Si", 0.1915, 0.6591, 0.8441], ["O", 0.5317, 0.6468, 0.9723], ["Hf", 0.8825, 0.7264, 0.654], ["O", 0.7775, 0.8557, 0.6691], ["O", 0.1931, 0.4555, 0.7579], ["O", 0.5235, 0.0431, 0.8223], ["Si", 0.4933, 0.1584, 0.6119], ["Si", 0.556, 0.549, 0.7963], ["Hf", 0.0624, 0.55, 0.7354], ["O", 0.8762, 0.6814, 0.5901], ["O", 0.848, 0.6832, 0.8171], ["O", 0.0344, 0.2427, 0.9363], ["O", 0.6554, 0.2332, 0.8293], ["O", 0.5158, 0.4478, 0.8312], ["O", 0.7775, 0.0248, 0.8313], ["O", 0.3578, 0.1826, 0.5961], ["O", 0.6202, 0.4426, 0.6868], ["O", 0.4956, 0.8524, 0.8705], ["O", 0.3788, 0.381, 0.4511], ["Si", 0.5271, 0.7664, 0.5555], ["Si", 0.0972, 0.2531, 0.8313], ["O", 0.9762, 0.7129, 0.5099], ["O", 0.9847, 0.3402, 0.849], ["Si", 0.5198, 0.3395, 0.6845], ["O", 0.2057, 0.1503, 0.4528], ["O", 0.387, 0.3992, 0.6864], ["O", 0.5684, 0.6869, 0.8165], ["O", 0.3283, 0.5131, 0.6169], ["Hf", 0.6277, 0.363, 0.8691], ["O", 0.9235, 0.0348, 0.6254], ["O", 0.5421, 0.2499, 0.7221], ["O", 0.5159, 0.6827, 0.514], ["O", 0.8835, 0.371, 0.9756], ["O", 0.1478, 0.5551, 0.5301], ["O", 0.3832, 0.8751, 0.9752], ["O", 0.7481, 0.2371, 0.9112], ["O", 0.6535, 0.6685, 0.7168], ["O", 0.3401, 0.9382, 0.4535], ["O", 0.6114, 0.5579, 0.4542], ["O", 0.7882, 0.4467, 0.8699], ["Hf", 0.7289, 0.5422, 0.5836], ["O", 0.8818, 0.164, 0.5588], ["O", 0.6596, 0.0827, 0.7641], ["O", 0.952, 0.872, 0.8739], ["O", 0.7468, 0.5898, 0.5231], ["O", 0.0087, 0.8855, 0.7858], ["O", 0.1808, 0.3555, 0.654], ["Hf", 0.9179, 0.5161, 0.8304], ["Hf", 0.2032, 0.1152, 0.9087], ["Si", 0.3809, 0.3591, 0.9388], ["O", 0.7704, 0.9596, 0.5562], ["O", 0.2205, 0.9622, 0.7636], ["O", 0.1614, 0.0148, 0.9554], ["O", 0.0124, 0.4338, 0.6065], ["O", 0.1898, 0.0235, 0.5754], ["O", 0.1629, 0.6818, 0.893], ["Si", 0.6405, 0.6408, 0.4922], ["O", 0.6274, 0.1415, 0.9769], ["Si", 0.0673, 0.6362, 0.9266], ["O", 0.3381, 0.8662, 0.6707], ["O", 0.5355, 0.9641, 0.7114], ["O", 0.3366, 0.0959, 0.5184]]}, "structure_after_r2scan": {"lattice_angstrom": [[11.115, 0.0, 0.0], [0.0, 11.115, 0.0], [0.0, 0.0, 32.485]], "sites_fractional": [["Ga", 0.9844, 0.9835, 0.4191], ["Ga", 0.2731, 0.2717, 0.4237], ["Ga", 0.9716, 0.4718, 0.4158], ["Ga", 0.2585, 0.7819, 0.4319], ["Ga", 0.4878, 0.0016, 0.4248], ["Ga", 0.761, 0.2726, 0.4392], ["Ga", 0.4843, 0.4707, 0.4278], ["Ga", 0.775, 0.8006, 0.4285], ["P", 0.1303, 0.3787, 0.3833], ["As", 0.3811, 0.1335, 0.3795], ["P", 0.1295, 0.8771, 0.3835], ["As", 0.3778, 0.6347, 0.3907], ["P", 0.6263, 0.3662, 0.387], ["As", 0.8692, 0.138, 0.3883], ["P", 0.6211, 0.8784, 0.3858], ["As", 0.8702, 0.6394, 0.3869], ["Ga", 0.0053, 0.2502, 0.3424], ["Ga", 0.2481, 0.0047, 0.3412], ["Ga", 0.0059, 0.7488, 0.3417], ["Ga", 0.2506, 0.5112, 0.3435], ["Ga", 0.514, 0.2534, 0.3403], ["Ga", 0.7448, 0.0056, 0.3435], ["Ga", 0.5048, 0.7475, 0.3431], ["Ga", 0.7422, 0.5002, 0.3445], ["P", 0.125, 0.125, 0.2994], ["As", 0.375, 0.375, 0.2994], ["P", 0.125, 0.625, 0.2994], ["As", 0.375, 0.875, 0.2994], ["P", 0.625, 0.125, 0.2994], ["As", 0.875, 0.375, 0.2994], ["P", 0.625, 0.625, 0.2994], ["As", 0.875, 0.875, 0.2994], ["Ga", 0.0044, 0.0, 0.2566], ["Ga", 0.2456, 0.25, 0.2566], ["Ga", 0.0044, 0.5, 0.2566], ["Ga", 0.2456, 0.75, 0.2566], ["Ga", 0.5044, 0.0, 0.2566], ["Ga", 0.7456, 0.25, 0.2566], ["Ga", 0.5044, 0.5, 0.2566], ["Ga", 0.7456, 0.75, 0.2566], ["P", 0.125, 0.375, 0.2139], ["As", 0.375, 0.125, 0.2139], ["P", 0.125, 0.875, 0.2139], ["As", 0.375, 0.625, 0.2139], ["P", 0.625, 0.375, 0.2139], ["As", 0.875, 0.125, 0.2139], ["P", 0.625, 0.875, 0.2139], ["As", 0.875, 0.625, 0.2139], ["Ga", 0.0044, 0.25, 0.1711], ["Ga", 0.2456, 0.0, 0.1711], ["Ga", 0.0044, 0.75, 0.1711], ["Ga", 0.2456, 0.5, 0.1711], ["Ga", 0.5044, 0.25, 0.1711], ["Ga", 0.7456, 0.0, 0.1711], ["Ga", 0.5044, 0.75, 0.1711], ["Ga", 0.7456, 0.5, 0.1711], ["P", 0.125, 0.125, 0.1283], ["As", 0.375, 0.375, 0.1283], ["P", 0.125, 0.625, 0.1283], ["As", 0.375, 0.875, 0.1283], ["P", 0.625, 0.125, 0.1283], ["As", 0.875, 0.375, 0.1283], ["P", 0.625, 0.625, 0.1283], ["As", 0.875, 0.875, 0.1283], ["Ga", 0.0063, 0.9978, 0.0847], ["Ga", 0.2466, 0.2481, 0.0834], ["Ga", 0.0058, 0.4975, 0.0833], ["Ga", 0.2435, 0.7465, 0.0871], ["Ga", 0.5016, 0.0012, 0.0857], ["Ga", 0.755, 0.2434, 0.0868], ["Ga", 0.5031, 0.5014, 0.0853], ["Ga", 0.7448, 0.7498, 0.0848], ["P", 0.1308, 0.3754, 0.0379], ["As", 0.3652, 0.1106, 0.0413], ["P", 0.1255, 0.8674, 0.043], ["As", 0.3647, 0.6224, 0.0442], ["P", 0.6325, 0.3692, 0.0479], ["As", 0.8869, 0.1273, 0.0387], ["P", 0.6198, 0.8742, 0.042], ["As", 0.8642, 0.6168, 0.0406], ["Ga", 0.0018, 0.2676, 0.9925], ["Ga", 0.2579, 0.9623, 0.9953], ["Ga", 0.0131, 0.7302, 0.0044], ["Ga", 0.2441, 0.5123, 0.9938], ["Ga", 0.5087, 0.2421, 0.0106], ["Ga", 0.7249, 0.0219, 0.0058], ["Ga", 0.4692, 0.7683, 0.0026], ["Ga", 0.7559, 0.4637, 0.9997], ["O", 0.4255, 0.537, 0.7655], ["O", 0.2874, 0.5778, 0.8404], ["O", 0.9737, 0.9322, 0.5544], ["Si", 0.25, 0.1555, 0.5556], ["O", 0.9075, 0.5035, 0.7698], ["Hf", 0.069, 0.4128, 0.5601], ["O", 0.1324, 0.7276, 0.742], ["Si", 0.1183, 0.9294, 0.5438], ["O", 0.0563, 0.0896, 0.6925], ["O", 0.0018, 0.4315, 0.6916], ["Si", 0.6072, 0.595, 0.6753], ["O", 0.9369, 0.3715, 0.5244], ["Si", 0.2568, 0.4719, 0.649], ["O", 0.7399, 0.3635, 0.5667], ["O", 0.0829, 0.1332, 0.8616], ["O", 0.8745, 0.3855, 0.4455], ["O", 0.1935, 0.7884, 0.8203], ["Hf", 0.6192, 0.0556, 0.5224], ["O", 0.2865, 0.4795, 0.941], ["O", 0.9707, 0.5303, 0.9099], ["O", 0.0443, 0.7895, 0.6541], ["O", 0.9676, 0.7549, 0.9468], ["O", 0.6953, 0.4934, 0.9478], ["O", 0.7057, 0.8156, 0.8687], ["Si", 0.6694, 0.1187, 0.9307], ["Si", 0.5759, 0.7446, 0.8631], ["Hf", 0.3066, 0.4412, 0.8034], ["Hf", 0.824, 0.8485, 0.9177], ["Si", 0.4491, 0.6107, 0.6062], ["Hf", 0.1879, 0.7593, 0.6832], ["O", 0.7269, 0.7307, 0.9475], ["O", 0.9439, 0.2455, 0.6472], ["Si", 0.0006, 0.3777, 0.6467], ["Si", 0.8221, 0.2872, 0.5354], ["O", 0.0586, 0.5987, 0.8278], ["O", 0.1354, 0.9671, 0.4954], ["O", 0.1633, 0.7932, 0.5488], ["Si", 0.933, 0.1097, 0.6665], ["Hf", 0.8939, 0.3571, 0.913], ["O", 0.7289, 0.5972, 0.6458], ["O", 0.5751, 0.0697, 0.4649], ["O", 0.7656, 0.0081, 0.9444], ["O", 0.5665, 0.0609, 0.9023], ["O", 0.3121, 0.1921, 0.7688], ["O", 0.5192, 0.2643, 0.6384], ["O", 0.4277, 0.3603, 0.9855], ["O", 0.6715, 0.5213, 0.7794], ["O", 0.556, 0.5292, 0.5875], ["O", 0.3291, 0.0795, 0.6996], ["O", 0.8819, 0.9048, 0.4515], ["Hf", 0.164, 0.1155, 0.7428], ["Si", 0.6425, 0.0923, 0.8134], ["O", 0.6605, 0.7561, 0.5687], ["Hf", 0.7078, 0.9555, 0.7154], ["Si", 0.25, 0.0407, 0.4761], ["Hf", 0.8281, 0.7764, 0.5374], ["O", 0.3318, 0.0366, 0.8839], ["O", 0.7176, 0.7567, 0.4801], ["O", 0.2861, 0.2435, 0.9346], ["O", 0.5644, 0.1529, 0.5684], ["Hf", 0.7742, 0.6519, 0.7548], ["O", 0.5792, 0.6292, 0.894], ["Si", 0.6304, 0.6232, 0.9412], ["Si", 0.405, 0.9804, 0.6724], ["O", 0.1979, 0.5806, 0.677], ["Hf", 0.4553, 0.1214, 0.7448], ["O", 0.0649, 0.1986, 0.784], ["O", 0.189, 0.6994, 0.473], ["O", 0.8186, 0.0835, 0.6962], ["O", 0.9026, 0.6561, 0.7089], ["O", 0.111, 0.6142, 0.9749], ["Si", 0.1272, 0.8355, 0.7791], ["Si", 0.8815, 0.0344, 0.5748], ["O", 0.4891, 0.6503, 0.6526], ["O", 0.4243, 0.7334, 0.5808], ["O", 0.21, 0.3213, 0.8358], ["O", 0.5172, 0.9157, 0.534], ["O", 0.7555, 0.8427, 0.7601], ["O", 0.4807, 0.3487, 0.9072], ["Si", 0.1159, 0.6892, 0.5156], ["O", 0.4564, 0.0334, 0.6297], ["Si", 0.4637, 0.9933, 0.873], ["Hf", 0.8446, 0.8648, 0.8205], ["O", 0.7459, 0.2246, 0.497], ["O", 0.1606, 0.2657, 0.5476], ["Si", 0.1749, 0.665, 0.8471], ["O", 0.526, 0.6407, 0.9738], ["Hf", 0.8706, 0.7298, 0.6525], ["O", 0.7639, 0.8554, 0.6689], ["O", 0.1806, 0.4611, 0.7615], ["O", 0.5093, 0.0317, 0.8258], ["Si", 0.4739, 0.163, 0.6066], ["Si", 0.5385, 0.5531, 0.7956], ["Hf", 0.0492, 0.5431, 0.7351], ["O", 0.8691, 0.6894, 0.5896], ["O", 0.8272, 0.6799, 0.8156], ["O", 0.0236, 0.2443, 0.9356], ["O", 0.6329, 0.229, 0.829], ["O", 0.502, 0.448, 0.8299], ["O", 0.7606, 0.0241, 0.8279], ["O", 0.342, 0.2001, 0.5903], ["O", 0.5819, 0.4535, 0.6819], ["O", 0.4779, 0.8472, 0.8752], ["O", 0.373, 0.3721, 0.4506], ["Si", 0.5287, 0.7784, 0.5491], ["Si", 0.0836, 0.2486, 0.8315], ["O", 0.9734, 0.714, 0.5095], ["O", 0.9754, 0.3417, 0.8488], ["Si", 0.4883, 0.345, 0.6785], ["O", 0.1909, 0.142, 0.4475], ["O", 0.348, 0.3901, 0.6753], ["O", 0.5509, 0.688, 0.8179], ["O", 0.3239, 0.5345, 0.6104], ["Hf", 0.6132, 0.3607, 0.8683], ["O", 0.9079, 0.0292, 0.6236], ["O", 0.5085, 0.264, 0.7186], ["O", 0.5175, 0.6839, 0.5104], ["O", 0.8759, 0.371, 0.9761], ["O", 0.1351, 0.5581, 0.5366], ["O", 0.3798, 0.8749, 0.9751], ["O", 0.7336, 0.2369, 0.9112], ["O", 0.6367, 0.671, 0.7154], ["O", 0.3358, 0.9371, 0.4526], ["O", 0.6116, 0.5362, 0.4571], ["O", 0.7747, 0.4425, 0.8687], ["Hf", 0.7338, 0.5348, 0.584], ["O", 0.8846, 0.1707, 0.5592], ["O", 0.632, 0.0809, 0.7631], ["O", 0.9345, 0.8644, 0.8726], ["O", 0.7458, 0.5866, 0.5245], ["O", 0.9906, 0.8727, 0.7855], ["O", 0.1464, 0.388, 0.6297], ["Hf", 0.9043, 0.5166, 0.8305], ["Hf", 0.1887, 0.119, 0.9105], ["Si", 0.3705, 0.36, 0.9397], ["O", 0.7651, 0.9699, 0.5516], ["O", 0.1977, 0.9473, 0.758], ["O", 0.1526, 0.0172, 0.9573], ["O", 0.9446, 0.4524, 0.6078], ["O", 0.1788, 0.0336, 0.5717], ["O", 0.1471, 0.6905, 0.8956], ["Si", 0.6421, 0.631, 0.4916], ["O", 0.6214, 0.1422, 0.9786], ["Si", 0.0519, 0.6399, 0.9285], ["O", 0.3243, 0.8615, 0.6679], ["O", 0.5227, 0.9711, 0.7038], ["O", 0.3206, 0.1069, 0.5141]]}, "definitions": "The barrier for holes is the channel's valence edge less the insulator's, and that for electrons is the insulator's conduction edge less the channel's. By our own rule, the glass's valence edge passes over one filled level for every 20 anions, which in oxides usually puts it 0.2 to 0.7 eV under the highest, and with nitrogen can put it further. Its conduction edge passes over up to as many empty levels that are spread over fewer than ten atoms.", "run_times": ["r²SCAN and HSE06 on the channel's crystal in our DFT code (8 atoms): 49 s on 16 vCPUs (AMD EPYC).", "melt, quench and vibrations of the glass with PET-MAD, 6 runs (105 atoms): 2,410 to 2,754 s each on 4 vCPUs (AMD EPYC).", "r²SCAN relaxation of the glass in our DFT code, 6 runs (105 atoms): 123 to 707 s each on 16 vCPUs (AMD EPYC, Intel Xeon).", "levels of the glass in our DFT code, once with HSE06 and twice with dielectric-dependent PBE0, 6 runs (105 atoms): 325 to 522 s each on 16 vCPUs (AMD EPYC).", "melt and quench of the insulator on the channel with PET-MAD, 10 runs (235 atoms): 543 to 1,776 s each on 16 vCPUs (AMD EPYC, Intel Xeon).", "r²SCAN relaxation of the stack in our DFT code, 10 runs (235 atoms): 222 to 761 s each on 16 vCPUs (AMD EPYC, Intel Xeon)."]}